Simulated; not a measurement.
{"formula": "Rb3LaSm2Te6", "space_group": "C2/m", "property": "band gap", "method": {"name": "HSE06, without phonons or spin–orbit coupling", "program": "our DFT code", "known_error": "In our tests on six semiconductors with 4f electrons in the core, HSE06's gap was narrower than the measured one, mostly an edge of absorption, by 0.35 eV on average and by up to 0.6."}, "notes": ["Spin–orbit coupling, which is left out, may narrow this gap.", "In our tests on 257 tellurides, it took 0.2 eV off the gap in the median, and up to 0.6.", "HSE06's band edges were sought on its k-mesh, at points where the ground state's bands lie at or near their edges, and where its own levels pointed to a narrower gap. So a place that symmetry doesn't fix is usually taken from those bands, and is only rough.", "Real 4f levels can lie within the gap, and absorb light below it.", "The gap with spin–orbit coupling isn't calculated, since our PAW files with 4f electrons in the core are only scalar-relativistic.", "Coordinates of k are in the reciprocal axes of the conventional cell.", "The remaining notes are on the crystal's structure and ground state.", "Sm is calculated as trivalent, with its 4f electrons held in the core, so their moment and levels are left out. Its PAW file is pslibrary's, regenerated with an added f projector that was set by agreement with VASP.", "Sm's empty 4f level may really lie below the conduction band, and narrow the gap."], "values": {"band_gap_eV": 2.02, "gap_type": "indirect", "valence_top_at": "Γ", "conduction_bottom_at": "zone-boundary point k = (0, 1, 0)", "least_direct_gap_eV": 2.54, "least_direct_gap_at": "near k = (0, 0.84, 0)", "band_gap_with_spin_orbit_eV": null}, "structure": {"cell": {"a": 7.98, "b": 13.823, "c": 8.846, "beta": 107.51}, "sites": [["Rb", "2a", 0, 0, 0], ["Rb", "4g", 0, 0.3354, 0], ["La", "2d", 0, 0.5, 0.5], ["Sm", "4h", 0, 0.167, 0.5], ["Te", "4i", 0.2284, 0, 0.7064], ["Te", "8j", 0.2394, 0.3299, 0.7073]], "relaxed_in": "r²SCAN+rVV10", "starting_structure": "a calculated one from the Alexandria database"}, "ground_state": {"method": "r²SCAN+rVV10", "program": "our DFT code", "energy_above_hull_meV_per_atom": 2, "band_gap_eV": 1.68, "magnetic_order_without_4f_moments": "none"}, "run_times": {"this_property": ["Our DFT code, HSE06 single point with band energies (12 atoms, 3×3×3 k-mesh, bands at 8 k-points): 8.0 min on 16 vCPUs (Intel Xeon)."]}}